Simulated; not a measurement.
{"formula": "In2TeSe2", "space_group": "C2/m", "property": "Seebeck coefficient against doping and temperature", "of": {"carriers": "electrons"}, "method": {"name": "Boltzmann equation at a constant relaxation time, on HSE06's bands with spin–orbit coupling, as our own script fitted them to its levels and r²SCAN's", "program": "The DFT code and BoltzTraP2 26.3.1", "known_error": "In our tests on 16 doped crystals with gaps under 1 eV in r²SCAN, it missed 66 measured coefficients by 20 μV/K in the median, and nine in ten by under 70. Our checks add no k-points between the lines that a note describes, so a value can occasionally be off by several times what they show, above all where many bands cross near an edge, as in a supercell."}, "notes": ["Each mass is that of one parabolic band with as many electrons and the same conductivity or Seebeck coefficient. Those are of the electrons alone, and count the undoped crystal's own among them.", "The values without an axis are for grains of all orientations side by side. In so low a symmetry the axes are the conductivity's principal ones, which are found anew at each doping and temperature.", "While one sign of carrier conducts, the coefficient depends on how the relaxation time changes with energy, and not on its length. The second set of values has scattering in proportion to the density of states, which in doped crystals missed measurements by more, nearly always falling short, and sometimes had the wrong sign.", "Doping only moves the Fermi level in the static crystal's bands, which is crude at 10²¹ per cm³. Phonon drag and polarons are left out, and whether the crystal can be so doped or so heated isn't calculated.", "The remaining notes are on the crystal's structure and ground state.", "Without spin–orbit coupling, a narrow gap in r²SCAN+rVV10 of a compound of Sb, Te, Hg or Tl can be too wide as well as too narrow."], "caution": "Some of these results are doubtful; see the notes after them.", "structure": {"cell": {"a": 20.822, "b": 4.094, "c": 6.855, "beta": 93.17}, "sites": [["In", "4i", 0.1149, 0, 0.4701], ["In", "4i", 0.3468, 0, 0.9632], ["Te", "4i", 0.2291, 0, 0.2601], ["Se", "4i", 0.0944, 0, 0.8339], ["Se", "4i", 0.4425, 0, 0.7037]], "relaxed_in": "r²SCAN+rVV10", "starting_structure": "a calculated one from the Alexandria database"}, "values": {"net_doping_per_cm3": [1e+18, 1e+19, 1e+20, 1e+21], "seebeck_coefficient_microvolt_per_K": {"300 K": [-354, -198, -88, -41], "600 K": [-521, -331, -178, -74], "900 K": [-554, -420, -242, -99]}, "seebeck_coefficient_with_scattering_by_density_of_states_microvolt_per_K": {"300 K": [-212, -61, -20, -11], "600 K": [-362, -178, -53, -9], "900 K": [-437, -266, -102, -17]}, "seebeck_coefficient_by_axis_microvolt_per_K": {"best conducting": {"300 K": [-379, -216, -90, -44], "600 K": [-534, -342, -181, -77], "900 K": [-530, -427, -246, -104]}, "second": {"300 K": [-334, -182, -82, -48], "600 K": [-507, -319, -175, -77], "900 K": [-601, -416, -240, -96]}, "third": {"300 K": [-330, -178, -89, -26], "600 K": [-505, -318, -172, -58], "900 K": [-570, -408, -231, -88]}}, "conductivity_over_relaxation_time_1e18_per_ohm_m_s": {"300 K": [0.15, 1.3, 9.8, 55], "600 K": [0.1, 0.99, 8.3, 50], "900 K": [0.085, 0.75, 6.7, 45]}, "conductivity_over_relaxation_time_by_axis_1e18_per_ohm_m_s": {"best conducting": {"300 K": [0.2, 1.9, 17, 94], "600 K": [0.16, 1.6, 14, 87], "900 K": [0.15, 1.3, 12, 79]}, "second": {"300 K": [0.12, 1.0, 6.6, 39], "600 K": [0.074, 0.71, 5.6, 35], "900 K": [0.057, 0.52, 4.6, 31]}, "third": {"300 K": [0.12, 0.94, 5.9, 32], "600 K": [0.069, 0.65, 5.2, 28], "900 K": [0.053, 0.47, 4.1, 25]}}, "undoped_seebeck_coefficient_microvolt_per_K": {"600 K": -344, "900 K": -238}, "undoped_seebeck_coefficient_with_scattering_by_density_of_states_microvolt_per_K": {"600 K": -670, "900 K": -390}, "undoped_seebeck_coefficient_by_axis_microvolt_per_K": {"best conducting": {"600 K": -109, "900 K": -84}, "second": {"600 K": -661, "900 K": -438}, "third": {"600 K": -905, "900 K": -680}}, "undoped_conductivity_over_relaxation_time_1e18_per_ohm_m_s": {"600 K": 0.001, "900 K": 0.035}, "undoped_conductivity_over_relaxation_time_by_axis_1e18_per_ohm_m_s": {"best conducting": {"600 K": 0.002, "900 K": 0.07}, "second": {"600 K": 0.00056, "900 K": 0.018}, "third": {"600 K": 0.00051, "900 K": 0.016}}, "undoped_carriers_of_each_sign_per_cm3": {"600 K": 6800000000000000.0, "900 K": 3.1e+17}, "fermi_level_above_the_conduction_band_bottom_eV": {"300 K": [-0.02, 0.05, 0.17, 0.35], "600 K": [-0.14, -0.02, 0.12, 0.34], "900 K": [-0.3, -0.13, 0.06, 0.32]}, "conductivity_mass_in_electron_masses": {"300 K": [0.19, 0.22, 0.29, 0.52], "600 K": [0.28, 0.28, 0.34, 0.56], "900 K": [0.37, 0.38, 0.42, 0.63]}, "seebeck_mass_in_electron_masses": {"300 K": [0.34, 0.44, 0.67, 1.4], "600 K": [0.62, 0.65, 0.85, 1.3], "900 K": [0.87, 0.88, 0.98, 1.2]}, "highest_power_factor_over_relaxation_time_1e10_W_per_m_K2_s": {"300 K": 14, "600 K": 35, "900 K": 53}, "doping_at_that_power_factor_per_cm3": {"300 K": 5e+20, "600 K": 4e+20, "900 K": 4e+20}, "seebeck_coefficient_at_that_power_factor_microvolt_per_K": {"300 K": -65, "600 K": -113, "900 K": -147}, "with_a_coefficient_of_at_least_100_microvolt_per_K": {"highest_power_factor_over_relaxation_time_1e10_W_per_m_K2_s": {"300 K": 7.2}, "doping_at_that_power_factor_per_cm3": {"300 K": 7e+19}, "seebeck_coefficient_at_that_power_factor_microvolt_per_K": {"300 K": -101}}, "gap_of_these_bands_eV": 0.91}, "ground_state": {"method": "r²SCAN+rVV10", "program": "dft", "energy_above_hull_meV_per_atom": 43, "magnetic_order": "none"}, "notes_on_the_results": {"notes": ["The bands are r²SCAN's, corrected by a fit to HSE06's own levels at 36 k-points. Near the edges the fit misses a point that is left out of it by about 3 meV, on average.", "The bands have a gap of 0.91 eV, against a gap of 0.67 eV in r²SCAN with spin–orbit coupling. HSE06 was made self-consistent on a thin k-mesh, which can widen a narrow gap by about 0.05 eV.", "Within 0.3 eV of their bottom, the conduction bands have minima at Γ (one valley), at a point near k = (0.06, 0, 0.33) (2 valleys, 0.06 eV higher), at a point near k = (0.99, 0.36, 0) (2 valleys, 0.21 eV higher) and at a point near k = (0.72, 0.43, −0.37) (4 valleys, 0.23 eV higher). Here k is in the reciprocal axes of the conventional cell. Valleys with a barrier of under 15 meV between them count as one. Where two bands cross, the interpolation can make the crossing look like a valley.", "The sums count the calculated bands' states within 1.2 eV of the band edges, with BoltzTraP2's limit on the Fermi function's argument (fd._FD_XMAX) set to 60. For the second set, our script finds the mean squared velocity at each energy in bins of 0.005 meV, on up to eight randomly shifted k-meshes.", "BoltzTraP2 interpolated the bands from 1,431 k-points that symmetry leaves distinct, and misses further points near the edges by about 1 meV. The crystal's lattice planes lie up to 10.4 Å apart, so each k-point near a band edge was put on a line of 16 across the zone, at right angles to those planes. As a check, the sums were repeated with lines of half as many, and with a Fourier series that is smoother from one line to the next, each time with other random shifts. That changes the given tables of Seebeck coefficients and conductivities by 1% or less, with a coefficient's size taken as at least 86 μV/K and at most 500.", "The undoped crystal's own electrons and holes change the coefficient by 10 μV/K or more up to 10¹⁸ per cm³ at 900 K, and the second set's often at heavier doping and lower temperature too. Those values hang on the gap, and on giving electrons and holes the same relaxation time.", "The undoped values hang on the gap, and the coefficient above all on the assumption that electrons and holes have the same relaxation time. At 600 K they hold only for a perfect crystal, since a real one's defects can outnumber so few carriers. At 300 K so few carriers cross the gap that they aren't given.", "The highest power factor is sought among the dopings of 10¹⁷ to 10²¹ per cm³ that give the coefficient the carriers' own sign, and leave the Fermi level within 0.5 eV of the gap. At 300 K its coefficient is under 100 μV/K in size, so the carriers' own conduction of heat would leave a poor thermoelectric.", "The remaining notes are on the crystal's structure and ground state.", "Another structure of this formula, one built by analogy with a form of Ga₂TeSe₂, in space group I4_1md, lies 34 meV per atom below the crystal."]}, "run_times": {"this_property": ["r²SCAN single point, 2 runs (10 atoms): 11 s (36 k-points) and 20 s (144 k-points) on 4 vCPUs (AMD EPYC).", "r²SCAN single point with band energies (10 atoms, 100 k-points, bands at 130 k-points): 12 s on 16 vCPUs (AMD EPYC).", "r²SCAN single point with band energies, 2 runs (10 atoms, 100 k-points): 18 s (bands at 21 k-points) and 18 s (bands at 10 k-points) on 4 vCPUs (AMD EPYC).", "r²SCAN+SOC single point with band energies, 8 runs (10 atoms, 60 k-points): from 14 s (bands at 6 k-points) to 36 s (bands at 68 k-points) on 16 vCPUs (AMD EPYC), summing to 3.4 min.", "Gaussian-process model of a hybrid's correction to the bands, 3 runs: 1 s each on 4 vCPUs (AMD EPYC), summing to 3 s.", "HSE06+SOC single point with band energies, 2 runs (10 atoms, 15 k-points, light settings): 2.1 min (bands at 12 k-points) and 2.2 min (bands at 18 k-points) on 16 vCPUs (AMD EPYC).", "r²SCAN+SOC single point with band energies, 11 runs (10 atoms, 60 k-points): from 69 s to 91 s (both of those: bands at 100 k-points) on 16 vCPUs (Intel Xeon), summing to 15 min.", "BoltzTraP2, band interpolation and Boltzmann transport, 3 runs (10 atoms, 8 bands): from 36 s to 64 s (both of those: 1,431 irreducible k-points) on 4 vCPUs (AMD EPYC), summing to 2.4 min.", "BoltzTraP2, band interpolation and search for valleys (10 atoms, 8 bands, 336 irreducible k-points): 14 s on 4 vCPUs (AMD EPYC).", "Together these used 6.3 vCPU-hours."]}}